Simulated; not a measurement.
{"formula": "BaTi(PO4)2", "space_group": "P-3m1", "property": "elastic stiffness", "method": {"name": "r²SCAN, from the stresses under strains of about 1% with the atoms relaxed, at 0 K", "program": "dft", "known_error": "In our tests of r²SCAN on semiconductors and insulators without moments, the bulk modulus was typically 6% from the measured one (167 crystals), and the shear modulus 4%, mostly too high (57)."}, "notes": ["The constants are the independent ones, in Voigt's notation, with x along a and y in the plane of a and b.", "The first three moduli are a polycrystal's, as Hill's means of Reuss's and Voigt's bounds, and they give the sound speeds and the Debye temperature. The hydrostatic bulk modulus is a single crystal's, in the limit of zero pressure. The minimum conductivity is Cahill's estimate of what vibrations alone would carry in the same solid fully disordered, at high temperature, and isn't the crystal's.", "An elastically stable crystal can still have unstable vibrations.", "The remaining notes are on the crystal's structure and ground state.", "The gap in r²SCAN is typically 20 to 30% too narrow, by our tests."], "values": {"bulk_modulus_GPa": 80.1, "shear_modulus_GPa": 40.1, "young_modulus_GPa": 103, "poisson_ratio": 0.29, "elastically_stable": true, "elastic_constants_GPa": {"C11": 187, "C12": 119, "C13": 33.0, "C33": 82.9, "C44": 42.0, "C14": -3.5}, "density_g_per_cm3": 3.68, "hydrostatic_bulk_modulus_GPa": 68.3, "bulk_modulus_bounds_GPa": [68.3, 91.8], "shear_modulus_bounds_GPa": [38.3, 41.9], "universal_anisotropy_index": 0.81, "bulk_over_shear_modulus": 2.0, "young_moduli_along_x_y_z_GPa": [110, 110, 75.8], "linear_compressibilities_along_x_y_z_per_TPa": [2.15, 2.15, 10.3], "longitudinal_sound_speed_km_per_s": 6.03, "transverse_sound_speed_km_per_s": 3.3, "mean_sound_speed_km_per_s": 3.68, "debye_temperature_K": 454, "minimum_lattice_thermal_conductivity_W_per_m_K": 1.2}, "structure": {"cell": {"a": 5.155, "c": 7.361}, "sites": [["Ba", "1a", 0, 0, 0], ["Ti", "1b", 0, 0, 0.5], ["P", "2d", "1/3", "2/3", 0.2683], ["O", "2d", "1/3", "2/3", 0.0636], ["O", "6i", 0.1714, 0.8286, 0.3404]], "relaxed_in": "r²SCAN", "starting_structure": "a calculated one from the Alexandria database"}, "ground_state": {"method": "r²SCAN", "program": "dft", "energy_above_hull_meV_per_atom": 18, "magnetic_order": "none"}, "notes_on_the_results": {"notes": ["The remaining notes are on the crystal's structure and ground state.", "The crystal lies 18 meV per atom above another structure of this formula, one from the Materials Project in space group C2/m."]}, "run_times": {"this_property": ["r²SCAN relaxation in a fixed cell for the elastic constants, 4 runs (12 atoms, 144 k-points): from 9 s (7 steps) to 30 s (9 steps) on 16 vCPUs, summing to 72 s.", "r²SCAN relaxation in a fixed cell for the elastic constants (12 atoms, 144 k-points, 1 step): 13 s on 4 vCPUs (Intel Xeon).", "Together these used 20 vCPU-minutes."]}}